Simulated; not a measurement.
{"formula": "Mn5SnCl12", "space_group": "C2/m", "property": "Bader charges", "method": {"name": "r²SCAN+U+rVV10 (U = 1.7 eV on Mn), with Bader's analysis of the density", "program": "our DFT code", "known_error": "In our tests on over 100 crystals, our DFT code's and VASP's mean charges of an element differed by 0.01 e in the median, and by about 0.3 e at most, in perchlorates, where our DFT code's match a calculation with all the electrons."}, "notes": ["A Bader charge is not an oxidation state: in a salt it's usually smaller, and in an alloy it also counts how the atoms share the space.", "Our own script averages the atoms' charges, and gives any maximum of the density on a bond between two like atoms of a non-metal or metalloid to those atoms.", "The values leave out spin–orbit coupling.", "The remaining notes are on the crystal's structure and ground state.", "In our tests on five chlorides and bromides, the gap in r²SCAN with a U was up to 1.5 eV too narrow.", "r²SCAN+U+rVV10 can choose the wrong magnetic order, or give one to a crystal that really has none."], "caution": "The crystal's structure or ground state is in some doubt; see the notes after the results.", "values": {"mean_charges_e": {"Mn": 1.45, "Sn": 1.33, "Cl": -0.72}, "mean_basin_volumes_Å3": {"Mn": 11.4, "Sn": 21.2, "Cl": 29.2}}, "structure": {"cell": {"a": 6.541, "b": 11.327, "c": 11.808, "beta": 100.64}, "sites": [["Mn", "2a", 0, 0, 0], ["Mn", "4g", 0, 0.3336, 0], ["Mn", "4h", 0, 0.1667, 0.5], ["Sn", "2d", 0, 0.5, 0.5], ["Cl", "4i", 0.1751, 0, 0.6261], ["Cl", "4i", 0.3735, 0, 0.1181], ["Cl", "8j", 0.1285, 0.1663, 0.8843], ["Cl", "8j", 0.2255, 0.3165, 0.6261]], "relaxed_in": "r²SCAN+U+rVV10 (U = 1.7 eV on Mn)", "starting_structure": "a calculated one from the Alexandria database"}, "ground_state": {"method": "r²SCAN+U+rVV10", "program": "our DFT code", "energy_above_hull_meV_per_atom": 27, "magnetic_order": "ferrimagnetic", "kind_of_order_is_decided_in_this_method": false}, "notes_on_the_results": {"notes": ["The remaining notes are on the crystal's structure and ground state.", "The magnetic order is undecided, since the lowest states are too close to rank with confidence."]}, "run_times": {"this_property": ["Our DFT code, r²SCAN+U+rVV10 single point with Bader charges (18 atoms, 96 k-points, spin-polarised): 67 s on 16 vCPUs (Intel Xeon)."]}}